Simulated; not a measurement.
{"formula": "BaSrH2Se", "space_group": "Cmcm", "property": "Bader charges", "method": {"name": "r²SCAN, with Bader's analysis of the density", "program": "our DFT code", "known_error": "In our tests on over 100 crystals, our DFT code's and VASP's mean charges of an element differed by 0.01 e in the median, and by about 0.3 e at most, in perchlorates, where our DFT code's match a calculation with all the electrons."}, "notes": ["A Bader charge is not an oxidation state: in a salt it's usually smaller, and in an alloy it also counts how the atoms share the space.", "Our own script averages the atoms' charges, and gives any maximum of the density on a bond between two like atoms of a non-metal or metalloid to those atoms.", "The remaining notes are on the crystal's structure and ground state.", "The gap in r²SCAN is typically 20 to 30% too narrow, by our tests."], "values": {"mean_charges_e": {"Ba": 1.47, "Sr": 1.48, "H": -0.74, "Se": -1.47}, "mean_basin_volumes_Å3": {"Ba": 28.7, "Sr": 19.3, "H": 14.8, "Se": 41.5}}, "structure": {"cell": {"a": 4.3, "b": 13.315, "c": 8.32}, "sites": [["Ba", "4c", 0, 0.2621, 0.25], ["Sr", "4a", 0, 0, 0], ["H", "8f", 0, 0.1784, 0.5668], ["Se", "4c", 0, 0.5512, 0.25]], "relaxed_in": "r²SCAN", "starting_structure": "a calculated one from the Alexandria database"}, "ground_state": {"method": "r²SCAN", "program": "our DFT code", "energy_above_hull_meV_per_atom": 39, "magnetic_order": "none"}, "run_times": {"this_property": ["Our DFT code, r²SCAN single point with Bader charges (10 atoms, 162 k-points): 20 s on 4 vCPUs (Intel Xeon)."]}}